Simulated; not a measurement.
{"material": "amorphous SiO₂/largely crystalline HfO₂ with an oxide layer of 75% V and 25% Ti", "family": "dipole layers between amorphous silica and largely crystalline hafnia", "design": {"dopant": "V", "codopant": "Ti", "share": 25}, "added_cations_1e14_per_cm2": {"Ti": 1.81, "V": 5.44}, "method": "Learned potentials made this structure. NEP89 quenched the two films, and PET-MAD relaxed them, and then, with every mass set to 25 u, melted the middle of the stack at 5000 K, held it at 3200 K for 4.5 ps, cooled it to 1400 K in 9 ps and then to 100 K, and relaxed it. r²SCAN at 500 eV (PAW, Γ point, dipole correction) then relaxed it for up to 12 steps, towards 0.12 eV/Å. Atoms tagged 0 stayed where the potentials put them, and those tagged 2 moved as one body. The undoped stacks' and crystalline oxides' values were calculated beforehand in the DFT code, with the same PAW files. A threshold shift is the vacuum step of a blank, which is the same stack with a layer of HfO₂, less this stack's.", "check_against_measurements": "This method missed its check: for six elements, differences between mean shifts were 0.32 V off, where 0.25 was allowed and predicting no change gives 0.44. That supports a large change's direction, and not its size. The other quantities are unchecked. Measured with Ti alone, in other stacks: about +0.25 V for 1 nm of its oxide (Maeng et al., Applied Physics Letters 96, 082905, 2010). No measured shift was compared for V.", "limits": "There is no silicon channel, gate metal or fixed charge, and the layer was put at the interface by hand. The potentials have no explicit long-range electrostatics. PET-MAD's energies favour large dipoles more than r²SCAN's do, so it probably exaggerates differences between layers. The slab's free faces can set its gap. The melt's height is fixed by an assumed volume for each oxide, which the added thickness mostly repeats.", "note": "This is one small glass. Its step scatters from glass to glass by 0.6 to 1.2 V, depending on the layer, so only the mean of many is a prediction. A state's shares are as the DFT code divides it among the atoms, and another division would give other shares.", "zero_of_the_shifts": "The blank only adds HfO₂ to HfO₂, which should shift nothing, yet its vacuum step lies 0.26 ± 0.05 V from that of the stack with no layer, for an unknown cause. So the zero of these shifts is unsure by about that much, and those from the blank were mostly more negative than the measured ones. This layer's mean shift is negative from the blank and positive from the stack with no layer, so the calculation doesn't show which way it moves a threshold.", "threshold_shift_of_all_cells_V": {"mean": -0.222, "standard_error": 0.061, "cells": 125, "mean_from_the_stack_with_no_layer": 0.061}, "r2SCAN": {"vacuum_step_hafnia_less_silica_eV": -1.984, "slab_gap_eV": 1.853, "highest_filled_state_shares": {"O": 0.94, "Si": 0.04, "Hf": 0.0, "Ti": 0.0, "V": 0.02}, "lowest_empty_state_shares": {"O": 0.25, "Si": 0.01, "Hf": 0.01, "Ti": 0.03, "V": 0.7}, "threshold_shift_V": 0.06, "largest_force_left_eV_per_angstrom": 0.077, "dopants": {"Ti": {"effective_coordination_number": 3.8, "oxygen_bond_angstrom": 1.821, "share_of_its_oxygens_on_Si": 0.25, "share_of_its_oxygens_on_Hf": 0.5}, "V": {"effective_coordination_number": 3.83, "oxygen_bond_angstrom": 1.71, "share_of_its_oxygens_on_Si": 0.23, "share_of_its_oxygens_on_Hf": 0.55}}, "Si_O_Si_bridges": 45, "oxygens_on_one_Si": 7, "O_O_bonds": 0}, "structure_from_the_learned_potentials": {"cell_angstrom": [10.5, 10.5, 30.0], "elements": "O O O O O Si O Si O O O O Si O Si O Si O Si O O O O Si O Si Si Si O Si O O O Si O Si Si O Si Si O O Si O O Si O Si O O O O O O O Si Si O O O O Si O O O O O O Si O O Si O O O O Hf O Hf Hf Hf Hf O O O O O O O Hf O O O O O O Hf O Hf Hf O O O O O O Hf O O O O Hf O Hf O O O Hf O Hf O O O O Hf O O O O O Hf Hf Hf O O Hf Hf O O Hf O Hf Hf Hf Ti O O O O O O O O O O O O O V V O O O Ti O V V O V V O", "tags": "111010001010100110011111111010010001111111010010001100111010000001000010112111222221212221211121221211112122112121212222221122122212111112112112111111111111111111111111111", "positions_angstrom": [[3.66, 2.222, 10.076], [2.299, 7.769, 10.047], [5.839, 5.793, 11.74], [7.817, 4.798, 8.141], [9.858, 5.201, 13.566], [1.522, 1.25, 6.39], [5.402, 3.393, 7.884], [4.64, 0.647, 6.522], [6.638, 10.047, 13.016], [2.52, 8.545, 5.57], [4.144, 4.885, 9.872], [1.077, 5.396, 6.871], [4.244, 0.756, 9.573], [9.558, 6.74, 8.102], [8.636, 4.002, 6.985], [9.465, 1.28, 9.765], [2.02, 7.66, 11.717], [3.071, 0.876, 6.276], [10.462, 2.067, 8.744], [4.344, 9.077, 12.719], [1.845, 9.338, 11.85], [7.528, 6.629, 9.864], [2.823, 6.84, 16.584], [9.759, 6.725, 12.989], [9.831, 3.1, 11.733], [1.472, 0.234, 12.495], [5.613, 9.567, 11.855], [1.106, 8.886, 6.288], [8.27, 6.891, 12.334], [4.436, 5.568, 5.889], [0.708, 10.421, 5.828], [0.835, 3.046, 9.641], [4.964, 9.688, 5.888], [10.241, 6.297, 6.683], [1.336, 2.779, 5.785], [7.232, 0.994, 13.334], [4.3, 5.323, 11.442], [7.941, 1.457, 11.974], [2.92, 2.926, 11.411], [9.431, 1.574, 11.39], [3.275, 6.502, 11.862], [9.746, 5.128, 10.119], [2.011, 4.146, 6.417], [10.419, 0.545, 12.139], [1.316, 8.785, 7.914], [4.153, 4.334, 8.369], [1.738, 4.134, 11.484], [5.995, 3.208, 6.36], [0.04, 7.7, 5.905], [4.352, 5.691, 7.51], [0.481, 7.046, 11.962], [1.648, 0.122, 14.144], [7.597, 3.036, 6.254], [9.241, 5.176, 6.016], [3.001, 10.24, 9.43], [0.261, 4.031, 10.776], [6.984, 6.877, 11.352], [9.753, 3.099, 7.726], [6.299, 8.317, 11.151], [5.626, 4.54, 5.495], [3.855, 8.33, 7.809], [4.02, 8.399, 6.179], [4.667, 7.1, 5.443], [5.421, 1.825, 5.756], [1.115, 1.322, 7.935], [5.232, 0.202, 10.762], [2.792, 3.655, 7.77], [5.012, 0.698, 8.106], [2.661, 8.774, 8.832], [3.067, 4.83, 5.375], [4.062, 3.843, 12.161], [8.626, 5.834, 9.071], [2.237, 0.188, 20.914], [7.95, 5.301, 18.63], [2.259, 2.089, 24.624], [5.613, 8.499, 20.644], [4.08, 9.932, 20.449], [0.789, 8.006, 19.388], [7.509, 8.487, 24.196], [2.257, 5.9, 23.101], [0.508, 8.488, 24.199], [0.509, 3.236, 24.199], [7.509, 7.014, 22.808], [9.144, 0.406, 20.882], [0.508, 9.738, 22.614], [0.427, 0.486, 19.043], [0.509, 1.765, 22.809], [5.76, 7.342, 24.623], [0.509, 4.488, 22.616], [5.623, 6.951, 19.368], [9.256, 9.781, 24.57], [3.42, 6.104, 18.928], [2.134, 2.95, 20.458], [2.74, 3.363, 17.607], [9.258, 2.089, 24.622], [7.27, 0.185, 18.628], [4.009, 8.486, 24.2], [7.508, 1.764, 22.808], [5.836, 1.729, 18.682], [5.758, 5.9, 23.101], [5.54, 3.98, 15.413], [0.611, 4.992, 16.033], [6.026, 5.615, 20.777], [5.831, 3.596, 18.005], [2.258, 7.34, 24.625], [5.976, 1.377, 16.497], [5.758, 0.651, 23.098], [9.258, 7.34, 24.624], [5.781, 0.516, 20.857], [9.729, 7.376, 17.205], [4.006, 4.486, 22.618], [0.402, 9.68, 20.523], [7.508, 9.737, 22.613], [6.906, 4.853, 16.869], [4.006, 9.736, 22.615], [3.973, 0.944, 18.956], [2.256, 9.782, 24.573], [2.258, 0.651, 23.099], [0.509, 7.014, 22.81], [9.258, 0.652, 23.098], [5.758, 2.091, 24.623], [5.758, 4.532, 24.575], [8.406, 3.966, 15.894], [9.288, 5.715, 20.866], [7.508, 3.236, 24.199], [4.009, 1.764, 22.81], [8.975, 1.507, 17.228], [4.008, 7.013, 22.812], [7.506, 4.487, 22.616], [2.255, 4.531, 24.576], [7.688, 4.378, 20.505], [9.259, 5.901, 23.1], [7.415, 9.523, 20.385], [9.196, 8.469, 20.572], [7.418, 7.824, 19.054], [2.041, 1.881, 18.813], [1.988, 5.115, 17.398], [9.258, 4.53, 24.572], [0.251, 3.011, 18.702], [9.254, 1.749, 19.259], [5.759, 9.782, 24.572], [0.601, 4.153, 20.478], [9.345, 6.964, 19.196], [4.008, 3.236, 24.2], [7.804, 0.531, 16.432], [0.579, 2.543, 14.845], [9.749, 7.722, 14.316], [4.687, 6.7, 14.423], [9.389, 3.16, 20.806], [7.321, 2.55, 19.762], [4.322, 8.548, 18.325], [3.505, 2.158, 15.019], [4.201, 8.949, 15.644], [2.977, 8.142, 20.628], [7.668, 6.54, 15.728], [5.554, 6.52, 17.278], [0.743, 5.604, 18.906], [2.354, 1.585, 12.166], [2.198, 6.898, 19.852], [3.848, 8.038, 14.06], [8.055, 9.23, 16.166], [5.927, 1.949, 13.692], [1.953, 5.744, 21.064], [9.977, 4.106, 15.014], [8.119, 1.013, 14.67], [1.843, 1.468, 15.225], [8.822, 7.717, 15.818], [2.26, 7.72, 13.68], [4.254, 7.699, 16.834], [5.202, 2.393, 15.189], [1.77, 0.932, 16.759]]}, "structure_after_r2SCAN": {"cell_angstrom": [10.5, 10.5, 30.0], "elements": "O O O O O Si O Si O O O O Si O Si O Si O Si O O O O Si O Si Si Si O Si O O O Si O Si Si O Si Si O O Si O O Si O Si O O O O O O O Si Si O O O O Si O O O O O O Si O O Si O O O O Hf O Hf Hf Hf Hf O O O O O O O Hf O O O O O O Hf O Hf Hf O O O O O O Hf O O O O Hf O Hf O O O Hf O Hf O O O O Hf O O O O O Hf Hf Hf O O Hf Hf O O Hf O Hf Hf Hf Ti O O O O O O O O O O O O O V V O O O Ti O V V O V V O", "tags": "111010001010100110011111111010010001111111010010001100111010000001000010112111222221212221211121221211112122112121212222221122122212111112112112111111111111111111111111111", "positions_angstrom": [[3.647, 2.246, 10.064], [2.316, 7.809, 10.069], [5.836, 5.851, 11.724], [7.817, 4.798, 8.141], [9.838, 5.353, 13.522], [1.522, 1.25, 6.39], [5.402, 3.393, 7.884], [4.64, 0.647, 6.522], [6.633, 10.175, 13.009], [2.52, 8.545, 5.57], [4.139, 4.901, 9.869], [1.077, 5.396, 6.871], [4.238, 0.783, 9.557], [9.558, 6.74, 8.102], [8.636, 4.002, 6.985], [9.481, 1.294, 9.781], [2.024, 7.733, 11.727], [3.071, 0.876, 6.276], [10.462, 2.067, 8.744], [4.337, 9.196, 12.649], [1.812, 9.428, 11.85], [7.525, 6.65, 9.848], [2.816, 7.204, 16.457], [9.744, 6.87, 12.933], [9.86, 3.141, 11.742], [1.438, 0.316, 12.51], [5.644, 9.662, 11.823], [1.106, 8.886, 6.288], [8.248, 7.005, 12.308], [4.436, 5.568, 5.889], [0.708, 10.421, 5.828], [0.829, 3.059, 9.636], [4.964, 9.688, 5.888], [10.241, 6.297, 6.683], [1.336, 2.779, 5.785], [7.194, 1.153, 13.273], [4.298, 5.366, 11.429], [7.903, 1.566, 11.902], [2.911, 2.983, 11.383], [9.424, 1.628, 11.39], [3.292, 6.554, 11.868], [9.734, 5.149, 10.127], [2.011, 4.146, 6.417], [10.369, 0.603, 12.199], [1.316, 8.785, 7.914], [4.153, 4.334, 8.369], [1.745, 4.205, 11.441], [5.995, 3.208, 6.36], [0.04, 7.7, 5.905], [4.352, 5.691, 7.51], [0.471, 7.134, 11.912], [1.657, 0.264, 14.166], [7.597, 3.036, 6.254], [9.241, 5.176, 6.016], [3.016, 10.243, 9.432], [0.266, 4.062, 10.759], [6.97, 6.939, 11.321], [9.753, 3.099, 7.726], [6.305, 8.392, 11.139], [5.626, 4.54, 5.495], [3.855, 8.33, 7.809], [4.02, 8.399, 6.179], [4.667, 7.1, 5.443], [5.421, 1.825, 5.756], [1.115, 1.322, 7.935], [5.27, 0.288, 10.733], [2.792, 3.655, 7.77], [5.012, 0.698, 8.106], [2.661, 8.774, 8.832], [3.067, 4.83, 5.375], [4.053, 3.889, 12.153], [8.626, 5.834, 9.071], [2.243, 0.645, 20.817], [7.898, 5.737, 18.546], [2.269, 2.559, 24.525], [5.618, 8.947, 20.542], [4.084, 10.375, 20.372], [0.778, 8.44, 19.271], [7.519, 8.956, 24.098], [2.267, 6.37, 23.002], [0.518, 8.957, 24.1], [0.519, 3.706, 24.1], [7.519, 7.483, 22.71], [9.158, 0.851, 20.792], [0.518, 10.208, 22.516], [0.428, 0.92, 18.963], [0.519, 2.235, 22.71], [5.77, 7.811, 24.524], [0.519, 4.958, 22.517], [5.667, 7.39, 19.273], [9.266, 10.25, 24.471], [3.405, 6.546, 18.821], [2.13, 3.386, 20.388], [2.748, 3.762, 17.536], [9.267, 2.559, 24.524], [7.279, 0.598, 18.538], [4.019, 8.956, 24.101], [7.517, 2.234, 22.71], [5.838, 2.129, 18.596], [5.768, 6.37, 23.002], [5.602, 4.237, 15.274], [0.613, 5.259, 15.945], [6.037, 6.074, 20.699], [5.818, 3.97, 17.882], [2.268, 7.81, 24.526], [5.993, 1.72, 16.416], [5.767, 1.121, 22.999], [9.268, 7.809, 24.525], [5.792, 0.971, 20.755], [9.748, 7.64, 17.085], [4.016, 4.956, 22.519], [0.416, 10.114, 20.429], [7.518, 10.207, 22.514], [6.895, 5.222, 16.763], [4.016, 10.206, 22.517], [3.972, 1.366, 18.877], [2.266, 10.251, 24.474], [2.268, 1.121, 23.0], [0.519, 7.484, 22.711], [9.268, 1.121, 22.999], [5.768, 2.56, 24.525], [5.768, 5.002, 24.476], [8.42, 4.292, 15.893], [9.285, 6.162, 20.762], [7.518, 3.706, 24.1], [4.018, 2.234, 22.711], [9.014, 1.872, 17.134], [4.018, 7.483, 22.714], [7.516, 4.957, 22.517], [2.265, 5.001, 24.477], [7.691, 4.808, 20.417], [9.268, 6.37, 23.001], [7.427, 9.962, 20.297], [9.208, 8.915, 20.462], [7.431, 8.276, 18.959], [2.051, 2.3, 18.751], [1.979, 5.498, 17.3], [9.268, 4.999, 24.473], [0.254, 3.449, 18.621], [9.266, 2.19, 19.168], [5.769, 10.252, 24.473], [0.612, 4.593, 20.394], [9.34, 7.388, 19.097], [4.018, 3.706, 24.101], [7.842, 0.865, 16.377], [0.6, 2.754, 14.782], [9.765, 7.928, 14.214], [4.742, 6.937, 14.439], [9.39, 3.607, 20.723], [7.336, 2.991, 19.641], [4.338, 8.95, 18.216], [3.504, 2.419, 14.977], [4.206, 9.248, 15.511], [2.953, 8.596, 20.511], [7.631, 6.909, 15.621], [5.554, 6.893, 17.207], [0.757, 6.027, 18.806], [2.308, 1.667, 12.154], [2.186, 7.337, 19.734], [3.836, 8.2, 14.003], [8.142, 9.569, 16.108], [5.881, 2.106, 13.597], [1.968, 6.198, 20.964], [9.982, 4.31, 14.989], [8.097, 1.299, 14.593], [1.86, 1.683, 15.165], [8.841, 8.029, 15.712], [2.263, 7.792, 13.608], [4.248, 8.057, 16.752], [5.21, 2.658, 15.085], [1.797, 1.248, 16.729]]}, "run_times": ["melt and quench of 2 cells with the learned potential PET-MAD, 64 runs (171 atoms): 2,806 to 5,474 s each on 4 vCPUs (AMD EPYC, Intel Xeon).", "r²SCAN relaxation, 127 runs (171 atoms): 115 to 875 s each on 16 vCPUs (AMD EPYC, Intel Xeon).", "HSE06 single point, 4 runs (171 atoms): 516 to 1,240 s each on 16 vCPUs (AMD EPYC, Intel Xeon)."]}